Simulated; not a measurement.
{"formula": "MgCd2ZnTe4", "space_group": "I-4", "property": "point defect", "of": {"defect": "Tm on Cd's site", "site": ["Cd", "2c", 0, 0.5, 0.25]}, "method": {"name": "HSE06 supercell at one k-point, with the atoms held where r²SCAN+rVV10 left them after a search in PBEsol, and corrected for its size, with the 4f electrons of Tm held in the core, as many as Tm³⁺ has", "program": "VASP 6.6.1, with our DFT code for the band gap and the permittivities, and pydefect 0.10.1 for the correction", "known_error": "This sort of defect wasn't checked systematically, but donors' levels deeper than 0.1 eV were 0.3 eV from measured ones on average, and anion vacancies' 0.5 eV; any level at which the 4f shell of Tm gains or loses an electron is missing, and so is any charge that needs one."}, "notes": ["Charges from +1 to −1 were calculated, in a supercell of 48 atoms whose images lie 11.9 Å apart. There, at one mean-value k-point, away from Γ, VASP relaxed twelve defect structures with PBEsol, and then, with r²SCAN+rVV10, the best at each charge that the defect held. A relaxation stops, often at its first step in the second functional, once it is predicted to gain under 4 meV more in the first or 8 meV in the second, and that gain is counted. One that runs out of steps may have up to 50 meV left. The size correction (after Kumagai and Oba) uses a static permittivity of 9.5 to 9.6 by axis. Of two sites it is on the one that is lowest at a charge of +1, by 0.03 eV in PBEsol. Its other charges were started only there, and on another site its levels may differ.", "The 4f electrons of Tm are held in the core, so any band edge, level or trapping that they would bring is left out.", "Only the nearest neighbours are listed, so longer bonds may be left out.", "A shallow level's depth isn't the hybrid's own, since the model takes its mass and permittivity from the study in r²SCAN.", "The remaining notes are on the crystal's structure and ground state.", "The gap in r²SCAN+rVV10 is typically 20 to 30% too narrow, by our tests.", "With spin–orbit coupling a gap in r²SCAN+rVV10 is usually too narrow, so it needn't be nearer the real one than the gap without."], "structure": {"cell": {"a": 6.387, "c": 12.766}, "sites": [["Mg", "2a", 0, 0, 0], ["Cd", "2b", 0, 0, 0.5], ["Cd", "2c", 0, 0.5, 0.25], ["Zn", "2d", 0, 0.5, 0.75], ["Te", "8g", 0.2345, 0.2593, 0.8711]], "relaxed_in": "r²SCAN+rVV10", "starting_structure": "a calculated one from the Open Quantum Materials Database"}, "values": {"host_band_gap_eV": 2.14, "stable_charges": [1, 0], "transition_levels": [{"charges": "+1/0", "above_valence_band_eV": 2.12, "below_conduction_band_eV": 0.02, "kind": "shallow donor"}]}, "ground_state": {"method": "r²SCAN+rVV10", "program": "our DFT code", "energy_above_hull_meV_per_atom": 8, "magnetic_order": "none"}, "notes_on_the_results": {"notes": ["VASP then ran HSE06 on three of the defect's structures and on the perfect cell, with the atoms held. Those are the states that were stable in r²SCAN or might become so, and the hybrid hasn't tested any other charge. The valence-band top is the perfect cell's highest level, moved by r²SCAN's step from its k-point to the true top, and the gap of 2.1 eV is HSE06's by our DFT code. These values leave out spin–orbit coupling, which narrows the ground state's gap by 0.26 eV.", "As the Fermi level rises through the gap, the defect's charge goes from +1 to 0. (+1/0) is shallow: no deeper state of its electron was found, and a hydrogen-like model with a calculated band mass of 0.14 free-electron masses binds it by roughly 0.021 eV. No negative state was found to be stable in the gap (though the crossing (+1/−1) lies only 0.09 eV inside the conduction band).", "Counting from the valence-band top, the study from r²SCAN+rVV10's energies, in the same gap, has (+1/−1) at 2.11 eV.", "At a charge of +1, it has 4 Te at 2.91 Å, where Cd had 4 Te at 2.83 Å."]}, "run_times": {"this_property": ["Our DFT code, r²SCAN single point, 2 runs (8 atoms): 14 s (128 k-points) and 20 s (32 k-points) on 4 vCPUs.", "Our DFT code, r²SCAN single point with band energies (8 atoms, 32 k-points, bands at 49 k-points): 5 s on 16 vCPUs (AMD EPYC).", "Our DFT code, r²SCAN single point with band energies, 2 runs (8 atoms): 6 s (75 k-points, bands at 4 k-points) and 12 s (32 k-points, bands at 13 k-points) on 4 vCPUs.", "Our DFT code, HSE06 single point with band energies (8 atoms, 32 k-points, bands at 1 k-point): 43 s on 16 vCPUs (Intel Xeon).", "Our DFT code, r²SCAN DFPT Γ-point phonons, permittivity and Born charges with their ground state (8 atoms, 75 k-points, 7×7×7 k-mesh for the density and further k-points of its own for the field's response): 3.4 min on 4 vCPUs (Intel Xeon 6975P-C).", "pydefect, finite-size charge corrections, 16 runs: 1 to 2 s each on 4 vCPUs (Intel Xeon), summing to 30 s.", "Its runs, timed or not, include those on the perfect crystal, and the semilocal search for the defect's structures."]}}